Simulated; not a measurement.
{"formula": "Fe2SiO4", "space_group": "R-3", "property": "refractive index and optical absorption", "method": {"name": "r²SCAN+U by independent particles, moved to HSE06's gap, without excitons, local fields, phonons or spin–orbit coupling", "program": "dft", "known_error": "We have no test on magnets, and in our tests on 54 other crystals with direct gaps over 1.2 eV, it missed the refractive index measured below the gap by 3% on average."}, "notes": ["Those differ slightly, which adds to the error of any difference between the runs, and can by itself fail a check.", "In a magnet one shift for all transitions is crude, and those within an ion's own shell, which colour many such crystals, are missing.", "The onsets share the error of HSE06's gap. In our tests on 44 magnetic insulators of 3d metals, HSE06 missed the measured gap, mostly an edge of absorption, by 0.7 eV on average, and was usually too wide.", "The remaining notes are on the crystal's structure and ground state.", "The measured crystal that matches it was made under high pressure, and may be only metastable at normal pressure.", "A real form can lie above another if it is made at high pressure or temperature. DFT can also misrank two forms, as r²SCAN puts rutile above anatase, and hcp Co above bcc.", "In our tests on oxides, the gap in r²SCAN with a U missed measured ones by 0.5 eV on average, and was about as often too wide as too narrow.", "r²SCAN+U can choose the wrong magnetic order, or give one to a crystal that really has none.", "With a U, an order of the d orbitals can distort a crystal far more than it really does."], "caution": "The crystal's structure or ground state is in some doubt; see the notes after the results.", "structure": {"cell": {"a": 5.819, "c": 14.362}, "sites": [["Fe", "3a", 0, 0, 0], ["Fe", "9d", 0.5, 0, 0.5], ["Si", "6c", 0, 0, 0.375], ["O", "6c", 0, 0, 0.2604], ["O", "18f", 0.0243, 0.5063, 0.2529]], "relaxed_in": "r²SCAN+U (U = 2.5 eV on Fe)", "starting_structure": "a measured one from the Crystallography Open Database"}, "values": {"refractive_index_at_long_wavelengths": 1.93, "electronic_permittivity": 3.73, "refractive_index_at_589_nm": 1.98, "refractive_index_at_589_nm_by_polarisation": {"across c": 1.99, "along c": 1.96}, "abbe_number": 25, "onset_of_direct_absorption_at_1_per_μm_eV": 3.22, "onset_above_band_gap_eV": 0.11, "onset_of_direct_absorption_at_10_per_μm_eV": 3.69, "direct_absorption_at_589_nm_per_μm": 0, "efficiency_of_an_ideal_solar_cell_0.5_μm_thick_by_direct_absorption_percent": 2.5}, "measured": ["Measured on Fe2SiO4 (Pnma): electronic permittivity 3.55 (along c, 295 K, oscillator fit to polarized infrared reflectance).", "Measured on Fe2SiO4 (fayalite, Pnma): refractive index 1.86 (at 589 nm, single value).", "Measured on Fe2SiO4 (olivine, Pnma): refractive index 1.865 (at 589 nm, mean index).", "Measured on Fe2SiO4 (fayalite, Pnma): refractive index 1.86 (at 589 nm, anisotropic crystal).", "Measured on Fe2SiO4 (fayalite, Pnma): refractive index 1.88 (at 589 nm, mean of principal indices).", "Measured on Fe2SiO4 (fayalite, Pnma): refractive index 1.85 (approximate mean index)."], "ground_state": {"method": "r²SCAN+U", "program": "dft", "energy_above_hull_meV_per_atom": 16, "magnetic_order": "antiferromagnetic"}, "notes_on_the_results": {"notes": ["Every transition is moved up by 0.51 eV, which makes the least direct gap 3.21 eV, as in HSE06. The band gap in HSE06 is 3.11 eV, and without phonons nothing is absorbed between the two.", "The transition across r²SCAN+U's least direct gap is forbidden or nearly so: its Kane energy 2|p|²/m is under 0.01 eV. The first transition at that point whose mean Kane energy is 1 eV or more lies 3.00 eV higher.", "Some polarisation reaches 1 per μm at 3.21 eV, and at 3.65 eV all of them do, a spread of 0.44 eV. By axis, it is first reached at 3.21 eV across c and 3.65 eV along c.", "Up to 10 eV, the mean ε₂, smoothed, has peaks of 0.96 at 3.8 eV and 3.2 at 7.2 eV.", "Sunlight (AM1.5G) offers 1.3 mA/cm² above the band gap of 3.11 eV, of which a film 500 nm thick on a mirror, with no reflection at its front, absorbs 1.0 by direct transitions. With only the radiative loss of a perfect absorber with that gap, a film's efficiency would be 2.5%.", "The remaining notes are on the crystal's structure and ground state.", "The crystal's structure is within 0.1 Å of space group Fd-3m.", "The crystal's relaxation began in space group Fd-3m with 14 atoms in the primitive cell, and didn't keep that symmetry.", "The crystal lies 16 meV per atom above another structure of this formula, a measured one (COD 9000469) in space group Pnma.", "The lowest calculated mixture of competing phases rests on the fitted energy of Fe, with which that metal's compounds are usually off by 0.1 eV for each of its atoms, and seldom by over 0.3. Alloys and other metal-rich compounds of Fe are left out in r²SCAN+U, and one of them might lower the mixture."]}, "run_times": {"this_property": ["HSE06 single point with band energies (28 atoms, 32 k-points, bands at 1 k-point, spin-polarised): 1.9 min on 16 vCPUs (AMD EPYC).", "PBEsol+U single point, 2 runs (28 atoms, 16 k-points, spin-polarised): 11 to 14 s each on 4 vCPUs (AMD EPYC).", "PBEsol+U search for the lowest filling of the orbitals (28 atoms, 16 k-points, spin-polarised, light settings): 2.5 min on 4 vCPUs (AMD EPYC).", "HSE06 single point with band energies (28 atoms, 32 k-points, bands at 1 k-point, spin-polarised): 6.2 min on 16 vCPUs (AMD EPYC).", "r²SCAN+U single point with independent-particle optics, 2 runs (28 atoms, 196 k-points, spin-polarised): 2.2 min (1 k-point for the optics, 80 empty bands) and 41 min (109 empty bands) on 16 vCPUs (AMD EPYC).", "Together these used 14 vCPU-hours."]}}